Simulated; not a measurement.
{"formula": "CsIO3", "space_group": "R3m", "property": "the gap, split-off energies, and Rashba and valley splittings of an insulator", "method": {"name": "a study of the band edges with spin–orbit coupling, starting from the crystal as relaxed in r²SCAN", "program": "dft", "settings": {"functional": "r2SCAN"}, "run_in": "r²SCAN with spin–orbit coupling", "as_run": ["The DFT code calculated the crystal again in r²SCAN with spin–orbit coupling, self-consistently and with no atom moved."], "in_general": "The DFT code finds the band edges self-consistently with spin–orbit coupling, on the ground state's structure. A Rashba or other linear coefficient is half the slope at which the spins' branches part, from where time reversal joins them. In r²SCAN, split-off energies lie typically 5% under the measurements in Carrier and Wei (arXiv:cond-mat/0403409). One giant Rashba splitting matches Sakano's photoemission (arXiv:1205.3005). The gaps are too narrow. The DFT code gives the levels and spins. Our own scripts take their differences and slopes, and take the crystal field out of a split-off energy by Hopfield's model."}, "notes": ["The DFT code calculated the crystal again in r²SCAN with spin–orbit coupling, self-consistently and with no atom moved."], "values": {"band_gap_with_spin–orbit_coupling_in_r²SCAN_in_eV": 3.31, "split-off_energy_of_the_valence_edge_in_r²SCAN_in_eV": null, "spin_splitting_at_the_valence_edge_in_r²SCAN_in_meV": 26, "linear_coefficient_of_the_valence_edge's_spin_splitting_in_r²SCAN_in_eV_Å": 0.25, "share_of_Rashba's_pattern_in_the_valence_edge's_spins_in_r²SCAN_in_%": 100, "share_of_the_valence_edge's_spins_on_one_axis_in_r²SCAN_in_%": 50, "overall_share_of_the_valence_edge's_spins_on_one_axis_in_r²SCAN_in_%": 50, "split-off_energy_of_the_conduction_edge_in_r²SCAN_in_eV": null, "spin_splitting_at_the_conduction_edge_in_r²SCAN_in_meV": 61, "linear_coefficient_of_the_conduction_edge's_spin_splitting_in_r²SCAN_in_eV_Å": 0.59, "share_of_Rashba's_pattern_in_the_conduction_edge's_spins_in_r²SCAN_in_%": 0, "share_of_the_conduction_edge's_spins_on_one_axis_in_r²SCAN_in_%": null, "overall_share_of_the_conduction_edge's_spins_on_one_axis_in_r²SCAN_in_%": null, "valley_splitting_of_the_valence_edge_in_r²SCAN_in_meV": 0}, "structure": {"cell": {"a": 6.632, "c": 8.122}, "sites": [["Cs", "3a", 0, 0, 0], ["I", "3a", 0, 0, 0.4823], ["O", "9b", 0.1399, 0.8601, 0.3787]], "relaxed_in": "r²SCAN", "starting_structure": "a calculated one from the Open Quantum Materials Database"}, "notes_on_the_results": {"notes": ["Band gap with the coupling: 3.31 eV, direct, at a point near k = (0.03, 0.94, 0.5), against 3.51 eV without it. Here k is in the reciprocal axes of the conventional cell.", "Without the coupling, neither edge is a threefold level that lies clear of the other bands, so no split-off energy is given.", "Spins at the valence edge: the band's two branches lie 26 meV apart. The edge lies 0.053 Å⁻¹ from the zone-boundary point k = (0, 1, 0.5), where time reversal makes them meet, and 5.6 meV higher than the band there. Near that point they part by 2αk, with a linear coefficient α of 0.25 eV Å across [0 0 1] and next to nothing along it. The spins circle round the point at right angles to k, in Rashba's pattern. Their component along any one axis makes up at most 50% of their squared length, with each direction of k weighted by its splitting squared. Rashba's pattern makes up 100% of the spins' squared length, with the same weights.", "Spins at the conduction edge: the band's two branches lie 61 meV apart. The edge lies 0.053 Å⁻¹ from the zone-boundary point k = (0, 1, 0.5), where time reversal makes them meet, and 14 meV lower than the band there. Near that point they part by 2αk, with a linear coefficient α of 0.59 eV Å across [0 0 1] and next to nothing along it. The two branches carry next to no spin. What they have is about 1% of a full spin, and its share on one axis, 50%, doesn't count."]}, "run_times": {"this_calculation": ["r²SCAN+SOC single point with band energies (5 atoms, 108 k-points, with a search for the band edges over many further k-points): 7 s on 16 vCPUs (AMD EPYC)."]}}